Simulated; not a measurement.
{"formula": "Ca2Pd9As3", "space_group": "C2/c", "property": "electric field gradients and quadrupole couplings", "method": {"name": "r²SCAN", "program": "dft", "known_error": "In our tests on 74 crystals, 83 quadrupole couplings of various elements lay typically 10% from the measured ones, and within 25% four times in five, though small ones can be far off."}, "notes": ["The gradients are for atoms at rest. Vzz is the tensor's principal value of largest size. A coupling is the size of eQVzz/h, for the isotope's tabulated quadrupole moment Q (Stone, IAEA, INDC(NDS)-0833, 2021). A site's number counts its element's sites in the structure's order."], "caution": "Some of these results are doubtful; see the notes after them.", "values": {"sites": {"Ca": {"Vzz_1e21_V_per_m2": 1.26, "asymmetry": 0.66, "isotope": "43Ca", "quadrupole_coupling_size_MHz": 1.24, "highest_NQR_line_MHz": 0.253}, "Pd1": {"Vzz_1e21_V_per_m2": null}, "Pd2": {"Vzz_1e21_V_per_m2": null}, "Pd3": {"Vzz_1e21_V_per_m2": null}, "Pd4": {"Vzz_1e21_V_per_m2": null}, "Pd5": {"Vzz_1e21_V_per_m2": null}, "As1": {"Vzz_1e21_V_per_m2": 8.52, "asymmetry": 0.24, "Vzz_axis": "at 75° to its shortest bond (to Pd)", "isotope": "75As", "quadrupole_coupling_size_MHz": 64.1, "highest_NQR_line_MHz": 32.3}, "As2": {"Vzz_1e21_V_per_m2": 5.33, "asymmetry": 0.34, "Vzz_axis": "towards a neighbouring Pd", "isotope": "75As", "quadrupole_coupling_size_MHz": 40.1, "highest_NQR_line_MHz": 20.4}}}, "structure": {"cell": {"a": 13.631, "b": 7.611, "c": 10.123, "beta": 116.37}, "sites": [["Ca", "8f", 0.1739, 0.0876, 0.2441], ["Pd", "4e", 0, 0.3548, 0.25], ["Pd", "8f", 0.0544, 0.0624, 0.9148], ["Pd", "8f", 0.0932, 0.4069, 0.0271], ["Pd", "8f", 0.1041, 0.3198, 0.748], ["Pd", "8f", 0.232, 0.4145, 0.4375], ["As", "4c", 0.25, 0.25, 0], ["As", "8f", 0.0895, 0.2431, 0.5049]], "relaxed_in": "r²SCAN", "starting_structure": "a calculated one from the Alexandria database"}, "ground_state": {"method": "r²SCAN", "program": "dft", "energy_above_hull_meV_per_atom": 20, "magnetic_order": "none"}, "notes_on_the_results": {"notes": ["In 10²¹ V/m², Vzz comes out as −2.65 (asymmetry 0.26) at Pd1, −3.43 (asymmetry 0.95) at Pd2, −2.22 (asymmetry 0.54) at Pd3, −2.45 (asymmetry 0.20) at Pd4 and +6.1 (asymmetry 0.82) at Pd5. That isn't given as a value, since it's what is left of large parts that cancel, on which our codes have disagreed.", "By Löwdin's projections, As1's p orbital along the axis of Vzz holds 1.15 electrons, and the two across it 1.24 each on average; As2's p orbital along the axis of Vzz holds 1.18 electrons, and the two across it 1.22 each on average. These counts move charge from anions to cations, so they compare only between sites with like neighbours, and to about 0.03 electron. In our tests an imbalance of under 0.2 electron followed the gradient poorly.", "At Ca, a coarser mesh of k-points may change the gradient by up to a quarter, or by 0.04 × 10²¹ V/m² where it is small.", "Where the asymmetry is near 1, Vzz's sign and axis say little."]}, "run_times": {"this_property": ["r²SCAN single point with electric field gradients, 2 runs (28 atoms): 49 s (108 k-points) and 1.8 min (240 k-points) on 16 vCPUs (Intel Xeon).", "r²SCAN single point (28 atoms, 200 k-points): 1.7 min on 16 vCPUs (Intel Xeon).", "Together these used 69 vCPU-minutes."]}}